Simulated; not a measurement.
{"formula": "InCrTe2", "space_group": "R3m", "property": "relaxed structure and formation energy", "method": {"name": "r²SCAN+rVV10", "program": "dft"}, "notes": ["A learned potential took the relaxation's first steps, and DFT finished it. No distortion of lower symmetry was looked for, except any that an order of spins or orbitals brings, so the crystal may be unstable against one.", "The values with spin–orbit coupling rest on a further run, with no atom moved and the spins started along c. All the others leave it out.", "The hull is built from a list of measured and predicted phases of these elements, in the same method. Most of those were relaxed by a learned potential and then loosely by DFT, which in a few left the potential's cell as it was.", "In our tests the cohesive energies of 22 transition metals missed by 0.4 eV per atom on average, and a compound carries its elements' errors in proportion.", "The states at the Fermi level are averaged over about 0.1 eV.", "A label such as Te1 counts that element's sites, in the structure's order.", "The formation energy is relative to fcc In, antiferromagnetic bcc Cr and trigonal Te.", "r²SCAN+rVV10 can give a metal moments that are too large, or that the real one lacks, and can choose the wrong order.", "r²SCAN puts the magnetic metals Cr, Fe and Co too low in energy beside many of their compounds, so this crystal's energy above the hull may be too high."], "caution": "Some of these results are doubtful; see the notes after them.", "values": {"formation_energy_eV_per_atom": -0.357, "energy_above_hull_meV_per_atom": 62, "cohesive_energy_eV_per_atom": 3.21, "band_gap_eV": 0.0, "states_at_fermi_level_per_eV_per_atom": 0.24, "unenhanced_sommerfeld_coefficient_mJ_per_K2_per_mol_of_atoms": 0.57, "density_g_per_cm3": 6.45, "volume_Å3_per_atom": 27.17, "magnetic_order": "antiferromagnetic", "kind_of_order_is_decided_in_this_method": true, "net_moment_μB_per_formula_unit": 0.0, "formation_energy_with_spin_orbit_eV_per_atom": -0.35, "band_gap_with_spin_orbit_eV": 0.0, "states_at_fermi_level_with_spin_orbit_per_eV_per_atom": 0.24, "dimensions_of_bonding": 3, "is_polar": true, "nearest_neighbours_Å": {"Cr–Te": 2.76, "In–Te": 3.26}, "neighbours": {"In": "6 Te (3 at 3.26 and 3 at 3.33 Å) [InTe₆ trigonal prism]", "Cr": "6 Te (3 at 2.76 and 3 at 2.79 Å) [CrTe₆ octahedron, angles 86 to 95°]", "Te1": "3 Cr at 2.76 Å and 3 In at 3.33 Å", "Te2": "3 Cr at 2.79 Å and 3 In at 3.26 Å"}, "shortest_distances_of_other_pairs_Å": {"In–Cr": 3.78}, "lowest_mixture_of_other_formulas": [{"formula": "InTe", "space_group": "R3m", "share_of_atoms": 0.5, "formation_energy_eV_per_atom": -0.439, "structure_is_by_analogy": true}, {"formula": "Cr3Te4", "space_group": "C2/m", "share_of_atoms": 0.438, "formation_energy_eV_per_atom": -0.456, "structure_is_from": "the Materials Project"}, {"formula": "Cr", "share_of_atoms": 0.062}], "energy_above_that_mixture_meV_per_atom": 62}, "structure": {"cell": {"a": 4.059, "c": 22.844}, "sites": [["In", "3a", 0, 0, 0], ["Cr", "3a", 0, 0, 0.1657], ["Te", "3a", 0, 0, 0.5628], ["Te", "3a", 0, 0, 0.7658]], "relaxed_in": "r²SCAN+rVV10", "before_relaxation": {"source": "a calculated one from the Alexandria database", "space_group": "R3m", "cell": {"a": 4.072, "c": 23.283}, "sites": [["In", "3a", 0, 0, 0], ["Cr", "3a", 0, 0, 0.1653], ["Te", "3a", 0, 0, 0.5607], ["Te", "3a", 0, 0, 0.768]]}}, "notes_on_the_results": {"notes": ["Through its 6 Te, In shares a face with 1 Cr, edges with 6 In and 3 Cr, and corners with 9 Cr. Through its 6 Te, Cr shares a face with 1 In, edges with 3 In and 6 Cr, and corners with 9 In.", "Another structure of this formula, one built by analogy with a form of TlCrTe₂, in space group P-3m1, lies 1 meV per atom above the crystal, which counts as a tie, and has nearly the same volume.", "Its electrons could fill whole bands, but these overlap the next by at least 1.66 eV."], "on_the_method": {"known_error": "On compounds with a large volume per atom in our tests, it missed measured formation enthalpies by 0.06 eV per atom and volumes by 1.7% on average. Its competing phases and elements may have used any of our builds. Put on one zero, their energies agreed within 0.13 meV per atom in nine of ten, but about one magnetic run in fifty ended in another state."}}, "run_times": {"relaxation_and_ground_state": ["The learned potential PET-OMat, first guess at the structure, which DFT may not use (4 atoms): 9 s on 4 vCPUs (AMD EPYC).", "r²SCAN+rVV10 single point, 5 runs (spin-polarised): from 11 s (4 atoms, 100 k-points) to 25 s (8 atoms, 200 k-points, light settings) on 4 vCPUs (Intel Xeon), summing to 1.8 min.", "r²SCAN+rVV10 single point, 5 runs (spin-polarised, light settings): from 11 s (8 atoms, 200 k-points) to 50 s (16 atoms, 256 k-points) on 16 vCPUs, summing to 97 s.", "r²SCAN+rVV10 relaxation, 7 runs (spin-polarised): from 11 s (8 atoms, 196 k-points, 5 steps) to 72 s (8 atoms, 1,352 k-points, 4 steps) on 16 vCPUs, summing to 4.0 min.", "r²SCAN+rVV10 single point with band energies (8 atoms, 1,352 k-points, bands at 111 k-points, spin-polarised): 72 s on 16 vCPUs (Intel Xeon).", "r²SCAN+rVV10 single point with density of states (8 atoms, 98 k-points, 784-point k-mesh for the density of states, spin-polarised): 16 s on 16 vCPUs (Intel Xeon).", "r²SCAN+rVV10+SOC single point with density of states (8 atoms, 98 k-points, 784-point k-mesh for the density of states): 23 s on 16 vCPUs (AMD EPYC).", "Together these used 2.1 vCPU-hours."]}}